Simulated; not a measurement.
{"title": "H₂O₂ breaking the Si–Si back bond of (*Si)(*SiH)SiF₂, on Si(110), with one H on each top Si atom (after 1 HF)", "sort": "cleavage of a back bond", "process": "chemical etching, by neutral molecules or atoms in a vacuum, with no ions, light or solvent", "equation": "(*Si)(*SiH)SiF₂ + H₂O₂(g) → (*SiH)SiF₂(OH) + *Si(OH)", "notation": "A star marks an atom that is bound to the rest of the solid, a dot a dangling bond, and (g) one molecule or atom in the gas.", "surface": "Si(110), with one H on each top Si atom. On the reacting Si atom, F took the place of H. The surface had already been through (*Si)(*SiH)₂SiF + HF(g) → (*Si)(*SiH)SiF₂ + *SiH₂. Each earlier step gave the lowest such product that a search found, whatever its barrier.", "molecules": ["H₂O₂, hydrogen peroxide"], "series": [{"series": "A molecule breaks one of a surface atom's bonds (the proton's relay: none; the surface: Si(110), with one H on each top Si atom; the site: 1; the bond: to *Si (a back bond); the atom's end groups: F₂; the atom's bonds to the solid: 2; the earlier steps: 1 × HF)", "what_changes": "the etchant", "here": "H₂O₂"}, {"series": "A molecule breaks one of a surface atom's bonds (the etchant: H₂O₂; the proton's relay: none; the surface: Si(110), with one H on each top Si atom; the site: 1; the atom's end groups: F₂; the atom's bonds to the solid: 2; the earlier steps: 1 × HF; the kind of bond: one to the solid)", "what_changes": "the bond", "here": "to *Si (a back bond)"}, {"series": "A molecule breaks one of a surface atom's bonds (the etchant: H₂O₂; the proton's relay: none; the atom's end groups: F₂; the atom's bonds to the solid: 2; the earlier steps: 1 × HF; the kind of bond: one to the solid)", "what_changes": "the surface and its site, and where an atom has unlike bonds the one that breaks", "here": "Si(110), with one H on each top Si atom; site 1; (*Si)(*SiH)SiF₂; bond to *Si (a back bond)"}, {"series": "A molecule breaks one of a surface atom's bonds (the etchant: H₂O₂; the proton's relay: none; the surface: Si(110), with one H on each top Si atom; the site: 1; the atom's end groups at first: F; the kind of bond: one to the solid; the earlier steps' gas: HF)", "what_changes": "the number of earlier steps on that atom, and where an atom has unlike bonds the one that breaks", "here": "1, (*Si)(*SiH)SiF₂, bond to *Si (a back bond)"}], "method": {"slab": "The slab was cut from the bulk crystal, with 5 atomic layers and an H-capped back. The lowest layer and its H are held. For this record DFT relaxed all but the 24 held atoms of the slab's 86 (Si₆₀H₂₄F₂), in a periodic cell of 11.53 by 10.87 Å at 90° (1.25 nm²) that is 27.5 Å high. The cell's sides and the held atoms' places were set beforehand, with our DFT code, another plane-wave PAW code.", "dft": "Plane-wave PAW DFT in VASP 6.6.1, with a cutoff of 500 eV, a 2×2 mesh of k-points shifted from Γ by 0.5 and 0.5 of a step, Gaussian smearing of 0.01 eV and a dipole correction. Each gas is one molecule in a box, at the same cutoff. The PAW datasets are VASP's F_GW_new, H_GW, O_GW_new and Si, whose projectors are applied in real space on slabs. Structures were converged on r²SCAN+rVV10's own forces, to 0.03 eV/Å unless a doubt says otherwise, by our optimiser, in which a learned potential only chooses the next point. Each energy is then a single point from a fresh start, with its total moment held at a whole number. Where a closed shell on a slab had orbitals that polarise easily, or a narrow gap, a start with opposed moments was tried too, and a triplet if that won, if the gap was narrow or, in r²SCAN+rVV10, if one atom had filled and empty levels close together. A molecule with a small gap was tried at other total moments. Other methods began from r²SCAN+rVV10's moments, and on a slab kept an open shell's total. The lowest state is given, and that search can miss a lower one. The values in HSE06-D3(BJ), rev-vdW-DF2 and RPBE are such single points on r²SCAN+rVV10's structures, and not those methods' own minima or saddles. RPBE has no dispersion term, so can put a state that dispersion binds, as it does a large adsorbed molecule, far too high. Short launches in RPBE start each run, seed its spins, and print the charges of r²SCAN+rVV10's orbitals, which they then hold still. Their energies and forces, of which VASP can warn, aren't used. HSE06's exact exchange is on VASP's coarser grid (PRECFOCK = Fast), which by an estimate puts about 1% of such cases off by 0.02 to 0.05 eV, or over 10% of a small value.", "search": "Paths were searched with the potential PET-MAD (PET-MAD-S 1.6, learned from r²SCAN without spin), with D3(BJ) added. From 1 choice of reacting atoms it relaxed 94 poses with the bonds half made, tried to climb from 0 of them to saddles, and drove the bonds from 26 other starts, and found 6 paths, repeats included. 2 of the lowest paths were then tried in DFT. A path, or another reaction altogether, may exist. Beside those counts, a second search from 22 new starts, with another learned potential, offered DFT no further path. Paths that begin after some other reaction were refused. Products with no other broken bond were also sought from every side of the bond. In a further try DFT led the etchant to the bond along 1 open line, which PET-MAD had helped to choose. On a line, one of the etchant's atoms was held near points 0.2 Å apart while the rest relaxed roughly, and was then let go. Saddles were sought freely from the humps of any line that ended as asked. Of 1 start, none gave the step's new bonds with no other change, and 1 took the etchant to another atom or bond. The adsorbed complex was relaxed from a minimum that this try or an earlier search had met.", "zero_point_terms": "They are harmonic, from the vibrations of 13 atoms at and around the reacting bonds, with all the others held. DFT's are from central differences of 0.03 Å, which soften the turning of an X–H, so that a free H₂'s or HF's reads up to about 200i cm⁻¹. "}, "known_errors": ["Where 17 saddles from the same search were set against experiments, mostly for small molecules on silicon and metals, r²SCAN+rVV10's energy from the gas was off by 0.38 eV on average (70% of their mean size), and too low in 16. Against seven measured activation energies of eliminations from silanes, halodisilanes and germanes in the gas, r²SCAN+rVV10 with zero-point terms was off by 0.18 eV on average (8%), and missed our mark on the changes between like reactions (0.28 eV off, or about 100% of their mean size). On those molecules ωB97M-V (7%) and CCSD(T) (5%) met our marks. The highest step of one atom's removal didn't predict the measured activation energies of eight whole etches of Si and SiO₂, and missed our mark. Three of those, all by halogens or their atoms, had a stage for which no path to a stable product was found, and the other five were off by 0.8 eV on average (about 80%). These checks, and any counts of repeated searches, are from calculations in our DFT code, another code. The quickest 26 of 28 steps that were searched afresh in both codes had the same sort of outcome, though in one a search found only a part of the path. Their r²SCAN+rVV10 barriers and other energies differed by a mean 0.018 eV (under 2%), and by at most 0.05 eV but for two reaction energies (0.13 and 0.28 eV), whose searches probably found different products. The other 2 weren't compared.", "In a random 44 steps with a whole barrier, a harder search from another seed moved that by a mean 0.04 eV (3%), and lowered no highest saddle by over 0.05 eV, but in two it found only a barrier 0.3 or 0.5 eV (5 or 48%) higher. Of eight with a partial or stray path, it lowered one by 1.05 eV (75% of those barriers' mean). Of 11 with no barrier, it gave a saddle in one. ", "Energies are electronic ones, extrapolated to no smearing, with no zero-point, thermal or entropy terms and no spin–orbit coupling. They hold for this slab and coverage, and the slab's size wasn't varied for this case.", "A surface that earlier steps prepared may not be in its lowest form. ", "An earlier step can leave the site far uphill, by up to 4 eV on diamond and SiC and about 1 eV on H-ended (110) faces of Si and Ge. The next step can relieve that strain, which may then be half or more of its reaction energy."], "doubts": ["In this step both of the molecule's halves form new bonds. A step in which one atom is taken and the rest escapes as a radical wasn't searched, and may be easier."], "reacting_bonds": {"mechanism_searched": "The reacting Si atom gains OH, and the Si atom from which it parts gains OH.", "where_the_product's_search_began": "directly", "bonds_to_form": ["Si49–O87", "Si46–O88"], "bonds_to_break": ["O87–O88", "Si49–Si46"]}, "outcome": "No path for this step was found, so the barrier is unknown. The search ended thus: “It reacted in another way first.” The product is the lowest that a separate search with the potential found, relaxed by DFT.", "values": [{"quantity": "barrier", "definition": "No path was found.", "eV": null}, {"quantity": "adsorption energy", "definition": "The energy of the adsorbed complex less that of the reactants apart. It's negative where the gas binds, before it reacts. Only places near the reacting sites were searched.", "eV": {"r²SCAN+rVV10": -0.36, "HSE06-D3(BJ)": -0.28, "rev-vdW-DF2": -0.31, "RPBE": 0.02}, "agreement": "The slab's 3 methods with dispersion agree on the sign, and span 0.08 eV, or 22% of r²SCAN+rVV10's value.", "zero_point_term_to_add_eV": {"r²SCAN+rVV10": 0.05}}, {"quantity": "reaction energy", "definition": "The energy of the surface after the step less that of the reactants apart. It's negative where the step releases energy.", "eV": {"r²SCAN+rVV10": -5.91, "HSE06-D3(BJ)": -5.65, "rev-vdW-DF2": -5.53, "RPBE": -5.18}, "agreement": "The slab's 3 methods with dispersion agree on the sign, and span 0.38 eV, or 6% of r²SCAN+rVV10's value. RPBE, without dispersion, has the same sign as r²SCAN+rVV10.", "zero_point_term_to_add_eV": {"r²SCAN+rVV10": 0.06}}], "states": {"about": "All of these are r²SCAN+rVV10's, unless a key names another method. An atom's number is its place in the cell, and a bonded neighbour is any atom within about 1.3 times the sum of the covalent radii, which at a saddle can be a mere contact. Energies count from the surface before the step, with any arriving gas far away. Stiff vibrations are the harmonic ones above 1300 cm⁻¹, of the atoms around the reacting bonds alone. A slab's gap and edges are those of the whole thin slab at its k-points, surface states and underside included, so they aren't the material's own. Those points omit Γ, so they can overstate even the slab's gap, and serve only to compare states. Where a molecule has no bound empty level, its LUMO is a state of its box. The dipole is the whole cell's, and is positive where its positive end is on top. Bader's charges are left out where their basins were doubtful, and on a slab with covalent bonds between like atoms, where their signs can mislead. Hirshfeld's are on another scale, and are usually several times smaller. ", "in_order": [{"state": "the surface before the step", "is": "a minimum", "lengths_Å": {"Si49–Si46": 2.38}, "stiff_vibrations_per_cm": [2154], "bonded_neighbours_Å": {"Si46": "Si37 2.35, Si39 2.36, Si49 2.38, Si28 2.38", "Si49": "F85 1.62, F84 1.62, Si58 2.35, Si46 2.38"}, "hirshfeld_charges_e": {"Si46": 0.0, "Si49": 0.3}, "gap_eV": {"r²SCAN+rVV10": 2.05, "HSE06-D3(BJ)": 2.49}, "band_edges_from_the_vacuum_eV": {"r²SCAN+rVV10": {"highest_filled": -5.5, "lowest_empty": -3.45}, "HSE06-D3(BJ)": {"highest_filled": -5.75, "lowest_empty": -3.26}}, "dipole_e_Å": -0.14}, {"state": "the arriving gas", "is": "a molecule of H₂O₂", "lengths_Å": {"O87–O88": 1.45}, "stiff_vibrations_per_cm": [1326, 1430, 3721, 3733], "bonded_neighbours_Å": {"O87": "H89 0.97, O88 1.45", "O88": "H90 0.97, O87 1.45"}, "hirshfeld_charges_e": {"O87": -0.16, "O88": -0.16}, "homo_lumo_gap_eV": {"r²SCAN+rVV10": 5.91, "HSE06-D3(BJ)": 7.35}}, {"state": "the adsorbed complex", "is": "a minimum off the path, the lowest that was found with the gas whole, which may lie at another site", "energy_eV": -0.36, "lengths_Å": {"O87–O88": 1.45, "H90–F84": 1.91, "O87–Si58": 3.17}, "stiff_vibrations_per_cm": [1348, 1438, 2174, 3647, 3704], "bonded_neighbours_Å": {"Si58": "H81 1.49, Si51 2.35, Si49 2.35, Si40 2.36", "F84": "Si49 1.63", "O87": "H89 0.97, O88 1.45", "O88": "H90 0.97, O87 1.45", "H90": "O88 0.97"}, "hirshfeld_charges_e": {"Si58": 0.07, "F84": -0.15, "O87": -0.13, "O88": -0.16, "H90": 0.12}, "gap_eV": {"r²SCAN+rVV10": 2.05, "HSE06-D3(BJ)": 2.49}, "dipole_e_Å": -0.27}, {"state": "the surface after the step", "is": "a minimum", "energy_eV": -5.91, "lengths_Å": {"Si49–O87": 1.65, "Si46–O88": 1.66, "O87–O88": 2.71, "Si49–Si46": 4.86}, "stiff_vibrations_per_cm": [2135, 3541, 3808], "bonded_neighbours_Å": {"Si46": "O88 1.66, Si28 2.34, Si39 2.34, Si37 2.35", "Si49": "F85 1.59, F84 1.60, O87 1.65, Si58 2.32", "O87": "H89 0.96, Si49 1.65", "O88": "H90 0.97, Si46 1.66"}, "hirshfeld_charges_e": {"Si46": 0.15, "Si49": 0.47, "O87": -0.26, "O88": -0.27}, "gap_eV": {"r²SCAN+rVV10": 2.08, "HSE06-D3(BJ)": 2.52}, "band_edges_from_the_vacuum_eV": {"r²SCAN+rVV10": {"highest_filled": -5.42, "lowest_empty": -3.33}, "HSE06-D3(BJ)": {"highest_filled": -5.68, "lowest_empty": -3.15}}, "dipole_e_Å": -0.08}]}, "structures": {"about": "Positions in Å of the reacting groups and the atoms that hold them, with the vacuum along +z. The minima and saddles are r²SCAN+rVV10's. The slab is periodic in its plane, so two bonded atoms may be printed a cell apart.", "the surface before the step": "Si28 5.77 4.06 11.12; Si37 3.86 1.34 12.98; Si39 7.73 1.29 13.01; Si46 5.81 2.65 13.04; Si49 6.20 3.70 15.14; Si58 7.75 5.46 14.93; F84 7.15 2.64 15.91; F85 5.02 3.69 16.25", "the surface after the step": "Si28 5.76 4.08 11.02; Si37 3.86 1.33 12.93; Si39 7.70 1.33 12.92; Si46 5.79 2.67 12.88; Si49 6.90 5.02 16.99; Si58 8.04 5.72 15.10; F84 8.06 4.74 18.05; F85 5.99 6.11 17.71; O87 6.07 3.60 16.87; O88 5.83 3.71 14.17; H89 6.29 2.91 17.50; H90 5.80 3.36 15.08"}, "run_times": ["search for the lowest product with the learned potential PET-MAD and D3(BJ), 2 runs (86 to 90 atoms): 248 to 530 s each on 16 vCPUs (AMD EPYC).", "relaxations with the learned potential PET-MAD and D3(BJ) (86 atoms): 125 s on 8 vCPUs (AMD EPYC).", "search for the step's paths with the learned potential PET-MAD and D3(BJ), 2 runs (90 atoms): 1,679 to 4,236 s each on 16 vCPUs (AMD EPYC).", "starts for a second search with the learned potential PET-MAD and D3(BJ), 2 runs (90 atoms): 234 to 410 s each on 8 vCPUs (AMD EPYC, Intel Xeon).", "searches for saddles and their ends with a learned potential, and not DFT, 2 runs (90 atoms): 138 to 274 s each on one shared H100.", "single points of a molecule or a capped cluster in HSE06-D3(BJ), ωB97M-V, r²SCAN+rVV10, in a triple-zeta basis, in PySCF, 5 runs (4 to 26 atoms): 19 to 701 s each on 8 vCPUs (AMD EPYC, Intel Xeon).", "CCSD(T) of a molecule or a capped cluster in a triple-zeta basis, with MP2 in a quadruple-zeta one, in PySCF, 4 runs (22 to 26 atoms): 624 to 3,437 s each on 16 vCPUs (AMD EPYC, Intel Xeon).", "CCSD(T) of a molecule or a capped cluster in a triple-zeta basis, with MP2 in a quadruple-zeta one, in PySCF (4 atoms): 10 s on 8 vCPUs (AMD EPYC).", "search for open lines to the bond with the learned potential PET-MAD and D3(BJ) (90 atoms): 1,035 s on 16 vCPUs (AMD EPYC).", "search for an intact product with the learned potential PET-MAD and D3(BJ) (90 atoms): 465 s on 16 vCPUs (Intel Xeon)."]}